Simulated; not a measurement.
{"formula": "V3MoMn2", "space_group": "P4/mmm", "property": "magnetic ordering temperature, exchange couplings and magnons", "method": {"name": "r²SCAN linear response, with a classical Monte Carlo", "program": "The DFT code and UppASD 6.0.2"}, "notes": ["The spins are turned slightly, with all the electrons free to relax, and the energy is mapped on E = −Σ J e·e over pairs of unit vectors, so a positive J favours parallel spins.", "The Curie–Weiss temperature is much rougher than an ordering temperature, and can have the wrong sign where couplings compete.", "A coupling's neighbours are the number of such pairs that an atom of its first site has, on average.", "An element's sites are numbered as they come in the structure.", "The remaining notes are on the crystal's structure and ground state.", "r²SCAN can give a metal moments that are too large, or that the real one lacks, and can choose the wrong order.", "r²SCAN's large moments on V made several metals' volumes over 5% too large in our tests."], "caution": "Some of these results are doubtful; see the notes after them.", "structure": {"cell": {"a": 3.02, "c": 9.005}, "sites": [["V", "1a", 0, 0, 0], ["V", "2g", 0, 0, 0.3315], ["Mo", "1d", 0.5, 0.5, 0.5], ["Mn", "2h", 0.5, 0.5, 0.1616]], "relaxed_in": "r²SCAN", "starting_structure": "a calculated one from the Alexandria database"}, "values": {"neel_temperature_K": 2110, "mean_field_temperature_K": 3200, "curie_weiss_temperature_K": -5050, "model_keeps_the_order": true, "magnon_bandwidth_meV": 907, "fastest_magnon_speed_km_per_s": 190, "slowest_magnon_speed_km_per_s": 140, "mean_spins_with_what_they_induce_μB": {"V1": 2.29, "V2": 1.06, "Mn": 2.57}, "chief_couplings": [{"pair": "V1–Mn", "distance_Å": 2.58, "neighbours": 8, "spins": "opposed", "J_meV": -155.1}, {"pair": "V1–Mn", "distance_Å": 4.99, "neighbours": 16, "spins": "opposed", "J_meV": -8.2}, {"pair": "V2–Mn", "distance_Å": 2.63, "neighbours": 4, "spins": "opposed", "J_meV": -95.2}, {"pair": "Mn–Mn", "distance_Å": 2.91, "neighbours": 1, "spins": "parallel", "J_meV": -14.2}, {"pair": "Mn–Mn", "distance_Å": 3.02, "neighbours": 4, "spins": "parallel", "J_meV": -19.2}, {"pair": "Mn–Mn", "distance_Å": 4.27, "neighbours": 4, "spins": "parallel", "J_meV": -21.2}, {"pair": "V1–V2", "distance_Å": 2.98, "neighbours": 2, "spins": "parallel", "J_meV": -26.3}, {"pair": "V1–V1", "distance_Å": 3.02, "neighbours": 4, "spins": "parallel", "J_meV": -48.7}, {"pair": "V2–V2", "distance_Å": 3.02, "neighbours": 4, "spins": "parallel", "J_meV": -1.3}, {"pair": "V2–V2", "distance_Å": 3.03, "neighbours": 1, "spins": "opposed", "J_meV": -20.3}, {"pair": "V2–V2", "distance_Å": 7.4, "neighbours": 8, "spins": "opposed", "J_meV": -3.2}]}, "ground_state": {"method": "r²SCAN", "program": "dft", "energy_above_hull_meV_per_atom": 26, "magnetic_order": "antiferromagnetic"}, "notes_on_the_results": {"notes": ["Its ordering temperature is far above any that has been measured, so it is probably much too high.", "In this calculation it is a metal.", "All of one atom's couplings add up to: V1 +1040, V2 +429, Mn +875 meV. In such a sum each counts as positive where it favours this order. The model fades them out between 12 and 24 Å, and each sum is of the faded ones, though the chief couplings are given whole. In the model, parallel spins lie 943 meV per spin above this order, with the structure held.", "In the model this order is stable against every small turn, so no spiral, canting or other order lies lower.", "Pairs with the small moments of V2 carry 41% of the couplings. Such moments change their size as they turn, which the model leaves out, so the temperatures are rough.", "The magnons are from linear spin-wave theory without anisotropy. The higher magnons would be broadened by the electrons' spin flips.", "The response is on a k-mesh of 768 points, with a smearing of 0.1 eV.", "A metal's distant couplings converge slowly. In our test on 142 metals of up to 16 atoms, by the force theorem, a k-mesh 1.5 times as fine, with the couplings faded out by 36 Å, changed the mean-field temperature by a median 1%. It changed those stiffnesses and magnon speeds that we would give as values by a median 3%, and one in ten by over 14%, and it reversed the order's stability against small turns in 9 of the metals."]}, "run_times": {"this_property": ["r²SCAN single point (12 atoms, 98 k-points, spin-polarised, light settings): 18 s on 4 vCPUs (AMD EPYC).", "r²SCAN single point with exchange couplings (12 atoms, 768 k-points, spin-polarised): 7.2 min on 16 vCPUs (Intel Xeon).", "UppASD, classical Heisenberg Monte Carlo temperature scan with the model's ground state and spin waves (10 spins and 17,838 couplings per cell, supercells of some thousands of spins): 29 min on 4 vCPUs (Intel Xeon).", "Together these used 3.9 vCPU-hours."]}}